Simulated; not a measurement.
{"material": "amorphous SiO₂/largely crystalline HfO₂ with an oxide layer of 50% Li and 50% Ti", "family": "dipole layers between amorphous silica and largely crystalline hafnia", "design": {"dopant": "Li", "codopant": "Ti", "share": 50}, "added_cations_1e14_per_cm2": {"Li": 3.63, "Ti": 3.63}, "method": "Learned potentials made this structure. NEP89 quenched the two films, and PET-MAD relaxed them, and then, with every mass set to 25 u, melted the middle of the stack at 5000 K, held it at 3200 K for 4.5 ps, cooled it to 1400 K in 9 ps and then to 100 K, and relaxed it. r²SCAN at 500 eV (PAW, Γ point, dipole correction) then relaxed it for up to 12 steps, towards 0.12 eV/Å. Atoms tagged 0 stayed where the potentials put them, and those tagged 2 moved as one body. The undoped stacks' and crystalline oxides' values were calculated beforehand in the DFT code, with the same PAW files. A threshold shift is the vacuum step of a blank, which is the same stack with a layer of HfO₂, less this stack's.", "check_against_measurements": "This method missed its check: for six elements, differences between mean shifts were 0.32 V off, where 0.25 was allowed and predicting no change gives 0.44. That supports a large change's direction, and not its size. The other quantities are unchecked. No measured shift was compared for Li. Measured with Ti alone, in other stacks: about +0.25 V for 1 nm of its oxide (Maeng et al., Applied Physics Letters 96, 082905, 2010).", "limits": "There is no silicon channel, gate metal or fixed charge, and the layer was put at the interface by hand. The potentials have no explicit long-range electrostatics. PET-MAD's energies favour large dipoles more than r²SCAN's do, so it probably exaggerates differences between layers. The slab's free faces can set its gap. The melt's height is fixed by an assumed volume for each oxide, which the added thickness mostly repeats.", "note": "This is one small glass. Its step scatters from glass to glass by 0.6 to 1.2 V, depending on the layer, so only the mean of many is a prediction. A state's shares are as the DFT code divides it among the atoms, and another division would give other shares.", "zero_of_the_shifts": "The blank only adds HfO₂ to HfO₂, which should shift nothing, yet its vacuum step lies 0.26 ± 0.05 V from that of the stack with no layer, for an unknown cause. So the zero of these shifts is unsure by about that much, and those from the blank were mostly more negative than the measured ones.", "threshold_shift_of_all_cells_V": {"mean": -0.652, "standard_error": 0.075, "cells": 128, "mean_from_the_stack_with_no_layer": -0.387}, "r2SCAN": {"vacuum_step_hafnia_less_silica_eV": -1.697, "slab_gap_eV": 2.927, "highest_filled_state_shares": {"Si": 0.04, "O": 0.93, "Hf": 0.0, "Ti": 0.0, "Li": 0.03}, "lowest_empty_state_shares": {"Si": 0.0, "O": 0.18, "Hf": 0.05, "Ti": 0.77, "Li": 0.0}, "threshold_shift_V": 0.456, "largest_force_left_eV_per_angstrom": 0.082, "dopants": {"Li": {"effective_coordination_number": 3.58, "oxygen_bond_angstrom": 1.965, "share_of_its_oxygens_on_Si": 0.62, "share_of_its_oxygens_on_Hf": 0.31}, "Ti": {"effective_coordination_number": 4.41, "oxygen_bond_angstrom": 1.877, "share_of_its_oxygens_on_Si": 0.12, "share_of_its_oxygens_on_Hf": 0.71}}, "Si_O_Si_bridges": 44, "oxygens_on_one_Si": 8, "O_O_bonds": 0}, "structure_from_the_learned_potentials": {"cell_angstrom": [10.5, 10.5, 28.0], "elements": "Si Si O O O O Si Si O Si Si Si O O Si O O O O O Si Si Si O Si Si O O Si Si O Si O O O O O Si Si O O O O O O O O O O O Si O Si O O O Si O O O Si O O O O O O O O Si Si O O O O O Hf Hf Hf O O O Hf O O O O O Hf O Hf O Hf O O O O Hf O O Hf O Hf Hf Hf O O Hf Hf O Hf O O O O O Hf O O O O O Hf Hf Hf O Hf O Hf O O O O O O Hf O O O O O Hf O Hf O Ti Li O O O Ti O O O Ti Li Li Li Ti O O O", "tags": "111011101000100000101010100111110001000011100110010010100101111001100101112111111212122221212121122212221112112222121112212121122211112222221121111111111111111111", "positions_angstrom": [[1.995, 0.775, 12.151], [8.072, 1.197, 9.166], [1.838, 5.7, 9.471], [2.651, 1.291, 7.138], [5.004, 2.248, 14.44], [0.778, 5.676, 15.664], [4.516, 8.08, 12.446], [8.625, 1.405, 6.028], [7.336, 5.047, 11.264], [2.862, 2.906, 7.068], [1.826, 6.92, 8.421], [10.411, 3.842, 5.979], [4.378, 6.47, 12.851], [6.499, 3.457, 7.302], [7.624, 4.631, 7.346], [4.256, 3.054, 6.147], [7.015, 5.874, 6.522], [8.949, 10.359, 5.606], [5.394, 5.74, 9.715], [7.37, 8.236, 5.48], [2.082, 9.056, 14.093], [3.783, 0.12, 7.175], [2.2, 4.13, 9.787], [3.461, 9.398, 6.144], [6.95, 5.938, 9.914], [7.291, 8.768, 8.686], [8.755, 1.414, 7.672], [7.337, 2.579, 15.289], [10.327, 2.354, 10.705], [7.659, 3.447, 11.32], [0.756, 1.709, 11.819], [4.283, 5.466, 14.189], [2.096, 7.242, 5.275], [6.136, 8.044, 7.796], [7.091, 1.838, 5.542], [10.013, 2.584, 14.846], [9.135, 4.276, 6.891], [0.604, 6.722, 5.762], [6.324, 7.329, 6.333], [3.176, 3.6, 8.527], [0.815, 3.244, 9.752], [1.412, 10.291, 13.285], [7.243, 2.384, 10.035], [7.843, 4.937, 8.909], [9.776, 2.42, 5.396], [7.444, 7.569, 9.855], [1.801, 8.308, 9.314], [1.421, 3.504, 6.562], [3.222, 7.095, 7.598], [9.26, 3.302, 11.462], [3.409, 7.758, 6.12], [8.639, 8.682, 7.727], [6.319, 3.215, 14.18], [4.869, 7.239, 5.611], [3.957, 8.278, 10.895], [10.0, 7.893, 5.497], [8.78, 8.806, 6.079], [2.499, 10.449, 10.855], [7.026, 10.352, 8.934], [6.879, 2.977, 12.675], [3.413, 2.59, 14.16], [5.774, 4.758, 14.381], [3.12, 1.693, 12.846], [5.224, 0.85, 6.951], [3.758, 9.966, 8.636], [8.77, 5.761, 15.427], [3.232, 4.099, 10.964], [0.204, 5.249, 5.142], [0.657, 6.54, 7.38], [3.022, 9.237, 9.908], [5.748, 2.313, 6.43], [9.476, 1.136, 10.005], [0.629, 3.67, 17.11], [6.227, 2.541, 19.182], [7.921, 2.508, 22.853], [0.982, 2.498, 19.237], [7.595, 5.979, 17.196], [4.761, 4.338, 18.662], [4.991, 7.61, 18.737], [0.856, 7.863, 17.025], [2.292, 9.657, 15.584], [2.671, 6.013, 22.846], [10.115, 7.756, 18.668], [10.363, 2.511, 22.796], [6.976, 9.737, 15.349], [7.923, 6.007, 22.848], [2.664, 9.512, 22.85], [10.317, 7.764, 20.839], [9.068, 7.76, 22.425], [8.754, 4.103, 17.135], [6.481, 9.508, 21.325], [3.734, 2.572, 18.926], [9.068, 0.757, 22.428], [3.171, 4.262, 17.213], [7.594, 4.255, 21.036], [6.299, 7.654, 17.202], [3.328, 8.187, 17.671], [3.815, 0.759, 22.426], [5.067, 0.758, 20.841], [7.596, 0.756, 21.04], [2.247, 2.405, 17.49], [5.068, 7.757, 20.839], [3.815, 7.761, 22.423], [3.817, 4.26, 22.427], [10.015, 0.759, 18.696], [5.982, 9.516, 19.072], [0.922, 5.979, 19.023], [1.231, 6.013, 21.32], [7.392, 9.506, 17.339], [6.217, 5.989, 19.196], [6.481, 6.007, 21.324], [7.595, 7.76, 21.038], [5.067, 4.259, 20.843], [10.318, 0.759, 20.84], [8.87, 9.522, 18.843], [10.364, 6.012, 22.793], [2.438, 6.193, 17.018], [3.554, 8.879, 13.456], [3.699, 6.05, 18.764], [2.345, 7.764, 21.031], [2.346, 0.763, 21.034], [0.972, 9.454, 19.13], [6.48, 2.505, 21.326], [7.408, 2.548, 17.466], [1.228, 9.513, 21.32], [8.9, 2.471, 18.969], [4.911, 0.908, 18.807], [10.359, 9.513, 22.795], [1.232, 2.512, 21.322], [2.67, 2.512, 22.851], [6.215, 4.338, 17.232], [8.783, 7.899, 16.932], [8.902, 6.032, 18.726], [6.081, 0.863, 17.209], [5.106, 9.508, 22.793], [9.068, 4.257, 22.423], [5.112, 2.508, 22.799], [5.114, 6.012, 22.799], [7.916, 9.509, 22.858], [2.346, 4.262, 21.036], [3.732, 6.301, 15.468], [10.11, 4.209, 18.774], [10.318, 4.258, 20.837], [10.036, 7.462, 15.242], [3.299, 4.191, 13.916], [8.943, 0.97, 14.923], [4.017, 5.798, 10.978], [1.131, 7.792, 14.071], [8.18, 0.385, 13.319], [8.588, 0.852, 17.013], [10.039, 4.24, 15.669], [3.278, 0.383, 17.834], [2.577, 2.093, 15.45], [0.879, 0.756, 17.236], [2.045, 9.54, 17.395], [5.608, 0.661, 15.376], [4.77, 3.978, 9.649], [1.12, 0.767, 15.235], [7.469, 9.238, 13.634], [6.001, 8.647, 12.634], [8.684, 7.989, 13.851], [9.957, 10.101, 15.183]]}, "structure_after_r2SCAN": {"cell_angstrom": [10.5, 10.5, 28.0], "elements": "Si Si O O O O Si Si O Si Si Si O O Si O O O O O Si Si Si O Si Si O O Si Si O Si O O O O O Si Si O O O O O O O O O O O Si O Si O O O Si O O O Si O O O O O O O O Si Si O O O O O Hf Hf Hf O O O Hf O O O O O Hf O Hf O Hf O O O O Hf O O Hf O Hf Hf Hf O O Hf Hf O Hf O O O O O Hf O O O O O Hf Hf Hf O Hf O Hf O O O O O O Hf O O O O O Hf O Hf O Ti Li O O O Ti O O O Ti Li Li Li Ti O O O", "tags": "111011101000100000101010100111110001000011100110010010100101111001100101112111111212122221212121122212221112112222121112212121122211112222221121111111111111111111", "positions_angstrom": [[1.979, 0.734, 12.063], [8.079, 1.185, 9.15], [1.859, 5.696, 9.468], [2.651, 1.291, 7.138], [5.036, 2.15, 14.299], [0.819, 5.502, 15.459], [4.568, 8.005, 12.326], [8.625, 1.405, 6.028], [7.34, 5.05, 11.254], [2.862, 2.906, 7.068], [1.826, 6.92, 8.421], [10.411, 3.842, 5.979], [4.409, 6.402, 12.735], [6.499, 3.457, 7.302], [7.624, 4.631, 7.346], [4.256, 3.054, 6.147], [7.015, 5.874, 6.522], [8.949, 10.359, 5.606], [5.398, 5.741, 9.698], [7.37, 8.236, 5.48], [2.155, 8.946, 13.936], [3.783, 0.12, 7.175], [2.202, 4.121, 9.782], [3.461, 9.398, 6.144], [6.95, 5.943, 9.908], [7.291, 8.768, 8.686], [8.755, 1.414, 7.672], [7.379, 2.432, 15.1], [10.333, 2.331, 10.677], [7.674, 3.452, 11.231], [0.731, 1.688, 11.821], [4.328, 5.372, 14.05], [2.096, 7.242, 5.275], [6.136, 8.044, 7.796], [7.091, 1.838, 5.542], [10.056, 2.361, 14.685], [9.135, 4.276, 6.891], [0.604, 6.722, 5.762], [6.324, 7.329, 6.333], [3.176, 3.6, 8.527], [0.837, 3.207, 9.732], [1.456, 10.198, 13.174], [7.26, 2.398, 9.959], [7.843, 4.937, 8.909], [9.776, 2.42, 5.396], [7.454, 7.57, 9.852], [1.76, 8.31, 9.285], [1.421, 3.504, 6.562], [3.222, 7.095, 7.598], [9.276, 3.327, 11.379], [3.409, 7.758, 6.12], [8.639, 8.682, 7.727], [6.346, 3.118, 14.044], [4.869, 7.239, 5.611], [3.94, 8.236, 10.812], [10.0, 7.893, 5.497], [8.78, 8.806, 6.079], [2.441, 10.434, 10.754], [7.026, 10.352, 8.934], [6.894, 2.896, 12.544], [3.452, 2.498, 14.009], [5.822, 4.668, 14.247], [3.164, 1.625, 12.682], [5.224, 0.85, 6.951], [3.758, 9.966, 8.636], [8.822, 5.579, 15.184], [3.243, 4.09, 10.951], [0.204, 5.249, 5.142], [0.657, 6.54, 7.38], [2.998, 9.214, 9.86], [5.748, 2.313, 6.43], [9.478, 1.109, 9.994], [0.667, 3.488, 16.9], [6.285, 2.346, 18.958], [7.958, 2.321, 22.624], [1.024, 2.317, 19.019], [7.653, 5.804, 16.94], [4.811, 4.163, 18.438], [5.063, 7.439, 18.503], [0.91, 7.698, 16.815], [2.346, 9.52, 15.43], [2.708, 5.826, 22.618], [10.157, 7.583, 18.437], [10.4, 2.324, 22.567], [7.15, 9.631, 15.094], [7.96, 5.82, 22.619], [2.702, 9.325, 22.622], [10.354, 7.577, 20.61], [9.105, 7.573, 22.197], [8.799, 3.942, 16.914], [6.518, 9.321, 21.097], [3.806, 2.392, 18.706], [9.106, 0.57, 22.199], [3.204, 4.096, 17.028], [7.631, 4.068, 20.808], [6.361, 7.492, 16.955], [3.372, 8.031, 17.517], [3.852, 0.572, 22.197], [5.104, 0.571, 20.612], [7.633, 0.569, 20.811], [2.299, 2.234, 17.3], [5.105, 7.57, 20.61], [3.852, 7.574, 22.194], [3.854, 4.073, 22.199], [10.058, 0.598, 18.476], [6.055, 9.337, 18.85], [0.984, 5.801, 18.794], [1.269, 5.826, 21.091], [7.467, 9.33, 17.106], [6.277, 5.818, 18.97], [6.518, 5.82, 21.096], [7.632, 7.572, 20.809], [5.104, 4.071, 20.614], [10.356, 0.572, 20.611], [8.918, 9.337, 18.612], [10.401, 5.825, 22.564], [2.468, 6.036, 16.862], [3.656, 8.836, 13.353], [3.771, 5.882, 18.553], [2.382, 7.576, 20.803], [2.383, 0.575, 20.806], [1.011, 9.274, 18.923], [6.517, 2.318, 21.097], [7.466, 2.374, 17.251], [1.266, 9.326, 21.092], [8.946, 2.309, 18.756], [4.976, 0.722, 18.573], [10.396, 9.326, 22.566], [1.269, 2.324, 21.094], [2.707, 2.325, 22.623], [6.268, 4.16, 17.018], [8.845, 7.719, 16.687], [8.958, 5.865, 18.481], [6.133, 0.675, 16.964], [5.143, 9.321, 22.565], [9.105, 4.069, 22.194], [5.149, 2.321, 22.571], [5.151, 5.825, 22.57], [7.954, 9.321, 22.63], [2.383, 4.074, 20.808], [3.789, 6.192, 15.337], [10.152, 4.041, 18.541], [10.355, 4.07, 20.609], [10.106, 7.291, 15.003], [3.343, 4.099, 13.786], [8.98, 0.751, 14.718], [3.949, 5.824, 10.869], [1.239, 7.657, 13.885], [8.311, 0.223, 13.053], [8.648, 0.68, 16.818], [10.085, 4.059, 15.445], [3.317, 0.221, 17.654], [2.598, 1.961, 15.264], [0.919, 0.583, 17.032], [2.091, 9.376, 17.22], [5.712, 0.502, 15.115], [4.764, 3.972, 9.641], [1.142, 0.631, 15.064], [7.603, 9.078, 13.378], [6.071, 8.53, 12.46], [8.8, 7.803, 13.567], [9.989, 9.875, 14.99]]}, "run_times": ["melt and quench of 2 cells with the learned potential PET-MAD, 64 runs (162 atoms): 2,114 to 5,623 s each on 4 vCPUs (AMD EPYC, Intel Xeon).", "r²SCAN relaxation, 128 runs (162 atoms): 72 to 1,006 s each on 16 vCPUs (AMD EPYC, Intel Xeon).", "HSE06 single point, 4 runs (162 atoms): 407 to 1,090 s each on 16 vCPUs (AMD EPYC, Intel Xeon)."]}